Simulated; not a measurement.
{"formula": "NaMnInF6", "space_group": "P4_2nm", "property": "electric field gradients and quadrupole couplings", "method": {"name": "r²SCAN+U (U = 1.7 eV on Mn)", "program": "dft", "known_error": "In our tests on 74 crystals, none a known magnet or with a U, 83 quadrupole couplings lay typically 10% from the measured ones, but small ones can be far off, and in four salts with nearly degenerate d orbitals Fe's Mössbauer splittings were mostly 1.6 to 3 times too large."}, "notes": ["The gradients are for atoms at rest. Vzz is the tensor's principal value of largest size. A coupling is the size of eQVzz/h, for the isotope's tabulated quadrupole moment Q (Stone, IAEA, INDC(NDS)-0833, 2021). A site's number counts its element's sites in the structure's order.", "Spin–orbit coupling is left out, which can move the gradients at and beside In. In our tests it moved some heavy elements' by next to nothing, and Bi's in Bi₂Se₃ by over half.", "The gradients are those of the magnetic state, whose order, uneven filling of the orbitals or slight distortion can give a site a gradient or an asymmetry that the structure's symmetry forbids. Where it makes a site's atoms differ, the largest is given. An NQR line leaves out the hyperfine field of that order, which would split it.", "The remaining notes are on the crystal's structure and ground state.", "In our tests on five chlorides and bromides, the gap in r²SCAN with a U was up to 1.5 eV too narrow. We have tested no fluoride, whose gap may be several eV too narrow.", "r²SCAN+U can choose the wrong magnetic order, or give one to a crystal that really has none."], "caution": "Some of these results are doubtful; see the notes after them.", "values": {"sites": {"Na": {"Vzz_1e21_V_per_m2": 0.61, "asymmetry": 0.83, "isotope": "23Na", "quadrupole_coupling_size_MHz": 1.54, "highest_NQR_line_MHz": 0.853}, "Mn": {"Vzz_1e21_V_per_m2": 2.09, "asymmetry": 0.2, "isotope": "55Mn", "quadrupole_coupling_size_MHz": 16.7, "highest_NQR_line_MHz": 4.97}, "In": {"Vzz_1e21_V_per_m2": 4.37, "asymmetry": 0.78, "Vzz_axis": "at right angles to c", "isotope": "115In", "quadrupole_coupling_size_MHz": 81.6, "highest_NQR_line_MHz": 12.9}, "F1": {"Vzz_1e21_V_per_m2": 6.91, "asymmetry": 0.7}, "F2": {"Vzz_1e21_V_per_m2": 8.72, "asymmetry": 0.44}, "F3": {"Vzz_1e21_V_per_m2": 8.7, "asymmetry": 0.41}}}, "structure": {"cell": {"a": 4.98, "c": 10.022}, "sites": [["Na", "2a", 0, 0, 0], ["Mn", "2a", 0, 0, 0.3319], ["In", "2a", 0, 0, 0.6665], ["F", "4c", 0.1844, 0.1844, 0.5029], ["F", "4c", 0.2009, 0.2009, 0.8194], ["F", "4c", 0.2045, 0.2045, 0.1758]], "relaxed_in": "r²SCAN+U (U = 1.7 eV on Mn)", "starting_structure": "a calculated one from the Alexandria database"}, "ground_state": {"method": "r²SCAN+U", "program": "dft", "energy_above_hull_meV_per_atom": 0, "magnetic_order": "antiferromagnetic", "kind_of_order_is_decided_in_this_method": false}, "notes_on_the_results": {"notes": ["By Löwdin's projections, In's p orbital along the axis of Vzz holds 0.31 electrons, and the two across it 0.33 each on average. These counts move charge from anions to cations, so they compare only between sites with like neighbours, and to about 0.03 electron. In our tests an imbalance of under 0.2 electron followed the gradient poorly.", "Where the asymmetry is near 1, Vzz's sign and axis say little.", "The remaining notes are on the crystal's structure and ground state.", "The magnetic order is undecided, since the lowest states are too close to rank with confidence.", "The gap depends on the order: in r²SCAN+U and on the same k-points, another state, with a net moment of 5.0 μB per formula unit, has a gap that is 0.23 eV narrower."]}, "run_times": {"this_property": ["r²SCAN+U single point with electric field gradients (36 atoms, 96 k-points, spin-polarised): 69 s on 16 vCPUs (AMD EPYC).", "r²SCAN+U single point (36 atoms, 96 k-points, spin-polarised): 2.0 min on 16 vCPUs (AMD EPYC).", "Together these used 51 vCPU-minutes."]}}